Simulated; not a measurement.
{"subject": "Segregation of Nb to the coincidence interface of Ru(0001) with Ti-terminated TiN(111)", "series": ["Guests at the coincidence interface of Ru(0001) with Ti-terminated TiN(111), in which the guest changes", "Nb at the interfaces of Ru (hcp), in which the other material or the faces that meet changes"], "method": "Plane-wave PAW r²SCAN, at a cutoff of 510 eV, with no spin–orbit coupling, zero-point energy or entropy. The periodic cell has 187 sites and one guest for every 1.01 nm² of the interface, 10.8 Å from its images. Its size is fixed, and its second interface, whose atoms are held, is 12.9 Å away across the Ru. The learned potential PET-MAD proposed forms at the interface from 27 starts. r²SCAN relaxed 7 of those forms, mostly the likeliest to be lowest. The perfect crystal, in a cell of 96 sites, was searched likewise. The starts had the guest both on sites and in holes, and an atom that it replaces goes to the perfect crystal. A guest beside a vacancy wasn't tried, and a large one may lie lower there. Nor was it tried on the sites of the TiN or inside that, where it may lie lower. Relaxations ran to 0.015 eV/Å, looser than the program's default, on 4 k-points with a Gaussian smearing of 0.25 eV. Each energy is a single point on 25 k-points, at a smearing of 0.15 eV, with a search for lower electronic states, extrapolated to no smearing. In those the program solves a few k-points and interpolates to the rest, which isn't its default, and the search's trials take a coarser mesh. The other cells' meshes are about as dense. The other methods are such single points on r²SCAN's lowest structures, scaled to their own volume of Ru: PBEsol (480 eV, lengths × 0.9954) and RPBE (480 eV, lengths × 1.0116). Neighbours are an element's atoms up to 1.25 times as far as its nearest. A segregation energy is a form's energy less that of the guest's lowest form in the perfect crystal, so a negative one means that the interface binds it. Whether the guest would dissolve or precipitate isn't tested.", "known_errors": "In our tests on 6 cases at interfaces, twice the area moved the lowest segregation energy by 0.04 eV on average (8% of the mean size, and at most 0.11 eV), and the change in the work of separation by 0.07 eV on average (8% of the mean size, and at most 0.18 eV). Harder searches on other potentials found a form over 0.05 eV lower, in the bulk or at the interface, in none of 20 random cases, and on the faces in 4 of 20. None of those tests had a compound wire or SiO2. ", "lab_check": "Too few measurements could be compared to pass or fail our segregation energies at interfaces. Against the only one, a loosely measured enthalpy at Al's interface with Al₂O₃, r²SCAN bound the guest too weakly, by 57% of the measured size.", "clean_interface": {"method": "r²SCAN", "surface_cells_of_wire_and_partner": [16, 13], "angle_between_their_shortest_lattice_vectors_deg": 13.9, "wire_strain_percent": 0, "partner_principal_strains_percent": [0.3, 0.3], "wire_thickness_A": 12.9, "partner_thickness_A": 9.5, "wire_atoms_in_a_full_layer": 16, "wire_atoms_added_at_the_interface": 0, "wires_outer_layers": [{"atoms": 16, "spacing_from_the_partners_first_layer_A": 2.24}], "pairs_across_the_interface": {"Ru-N": {"shortest_A": 3.45}, "Ru-Ti": {"shortest_A": 2.41, "within_3.67_A": {"pairs_per_nm2": 53.3, "mean_A": 2.99}}}, "work_of_separation_J_m2": 5.19, "work_of_parting_one_layer_within_the_wire_J_m2": 4.95, "found_by": "learned potentials' searches over translations and the number of the wire's atoms, with the lowest forms relaxed in r²SCAN. The orientation and termination were chosen, and the interface was kept sharp."}, "in_the_perfect_crystal": [{"form": "in place of Ru", "r²SCAN": {"site_without_the_guest": {"neighbours": "12 Ru at a mean 2.67 Å", "Voronoi_volume_A3": 13.5}, "guest_to_neighbours_A": {"Ru": [2.67, 2.67, 2.67, 2.67, 2.68, 2.68, 2.74, 2.74, 2.74, 2.74, 2.74, 2.74]}, "guest_Voronoi_volume_A3": 14.0, "largest_move_of_the_host_A": 0.04, "guest_Bader_charge_e": 1.32, "guest_Hirshfeld_moment_muB": 0.0}, "PBEsol": {"guest_Hirshfeld_moment_muB": 0.0}, "RPBE": {"guest_Hirshfeld_moment_muB": 0.0}}], "at_the_interface": [{"form": "in place of Ru, 3.2 Å from the plane", "such_places_per_nm2": 2.96, "r²SCAN": {"site_without_the_guest": {"neighbours": "12 Ru at a mean 2.67 Å", "Voronoi_volume_A3": 13.5}, "guest_to_neighbours_A": {"Ru": [2.61, 2.69, 2.7, 2.7, 2.71, 2.72, 2.72, 2.72, 2.73, 2.73, 2.75, 2.75]}, "guest_Voronoi_volume_A3": 14.1, "largest_move_of_the_host_A": 0.1, "guest_Bader_charge_e": 1.32, "guest_Hirshfeld_moment_muB": 0.0, "segregation_energy_eV": -0.19}, "PBEsol": {"guest_Hirshfeld_moment_muB": 0.0}, "RPBE": {"guest_Hirshfeld_moment_muB": 0.0}}, {"form": "in place of Ru, 3.2 Å from the plane", "such_places_per_nm2": 0.99, "r²SCAN": {"site_without_the_guest": {"neighbours": "12 Ru at a mean 2.67 Å", "Voronoi_volume_A3": 13.5}, "guest_to_neighbours_A": {"Ru": [2.66, 2.66, 2.66, 2.72, 2.72, 2.72, 2.72, 2.73, 2.73, 2.73, 2.73, 2.73]}, "guest_Voronoi_volume_A3": 14.1, "largest_move_of_the_host_A": 0.08, "guest_Bader_charge_e": 1.32, "guest_Hirshfeld_moment_muB": 0.0, "segregation_energy_eV": -0.17}}, {"form": "in place of Ru, 3.2 Å from the plane", "such_places_per_nm2": 2.96, "r²SCAN": {"site_without_the_guest": {"neighbours": "12 Ru at a mean 2.67 Å", "Voronoi_volume_A3": 13.5}, "guest_to_neighbours_A": {"Ru": [2.65, 2.66, 2.7, 2.71, 2.71, 2.71, 2.72, 2.73, 2.73, 2.73, 2.74, 2.74]}, "guest_Voronoi_volume_A3": 14.1, "largest_move_of_the_host_A": 0.1, "guest_Bader_charge_e": 1.32, "guest_Hirshfeld_moment_muB": 0.0, "segregation_energy_eV": -0.16}}, {"form": "in place of Ru, 3.2 Å from the plane", "such_places_per_nm2": 2.96, "r²SCAN": {"site_without_the_guest": {"neighbours": "12 Ru at a mean 2.67 Å", "Voronoi_volume_A3": 13.5}, "guest_to_neighbours_A": {"Ru": [2.65, 2.67, 2.7, 2.71, 2.71, 2.72, 2.72, 2.72, 2.73, 2.74, 2.74, 2.75]}, "guest_Voronoi_volume_A3": 14.1, "largest_move_of_the_host_A": 0.12, "guest_Bader_charge_e": 1.32, "guest_Hirshfeld_moment_muB": 0.0, "segregation_energy_eV": -0.06}}, {"form": "in place of Ru, 3.3 Å from the plane (the tightest site)", "such_places_per_nm2": 2.96, "r²SCAN": {"site_without_the_guest": {"neighbours": "12 Ru at a mean 2.66 Å", "Voronoi_volume_A3": 13.3}, "guest_to_neighbours_A": {"Ru": [2.57, 2.66, 2.67, 2.69, 2.69, 2.69, 2.71, 2.72, 2.74, 2.74, 2.74, 2.74]}, "guest_Voronoi_volume_A3": 13.9, "largest_move_of_the_host_A": 0.13, "guest_Bader_charge_e": 1.31, "guest_Hirshfeld_moment_muB": 0.0, "segregation_energy_eV": 0.0}}, {"form": "in place of Ru, 3.3 Å from the plane", "such_places_per_nm2": 2.96, "r²SCAN": {"site_without_the_guest": {"neighbours": "12 Ru at a mean 2.67 Å", "Voronoi_volume_A3": 13.4}, "guest_to_neighbours_A": {"Ru": [2.6, 2.66, 2.69, 2.69, 2.7, 2.7, 2.71, 2.71, 2.73, 2.73, 2.74, 2.77]}, "guest_Voronoi_volume_A3": 13.9, "largest_move_of_the_host_A": 0.1, "guest_Bader_charge_e": 1.31, "guest_Hirshfeld_moment_muB": 0.0, "segregation_energy_eV": 0.04}}, {"form": "in place of Ru, 1.1 Å from the plane (the roomiest site)", "such_places_per_nm2": 2.96, "r²SCAN": {"site_without_the_guest": {"neighbours": "2 Ti at a mean 2.71 Å, 9 Ru at a mean 2.69 Å and 3 N at a mean 3.95 Å", "Voronoi_volume_A3": 14.3}, "guest_to_neighbours_A": {"Ru": [2.57, 2.65, 2.65, 2.66, 2.73, 2.73, 2.76, 2.79, 2.83], "Ti": [2.73, 2.94, 3.33]}, "guest_Voronoi_volume_A3": 14.9, "largest_move_of_the_host_A": 0.07, "guest_Bader_charge_e": 0.9, "guest_Hirshfeld_moment_muB": 0.0, "segregation_energy_eV": 0.29}}], "lowest_form": {"segregation_energy_eV": {"r²SCAN": -0.19, "PBEsol": -0.2, "RPBE": -0.17}, "agreement": "The methods agree on the sign. In r²SCAN, PBEsol and RPBE the interface binds the guest. They span 0.03 eV, or 15% of the largest."}, "cohesion": {"method": "The cell is parted between its two materials by 13 Å of vacuum, with a dipole correction, and relaxed. The change in the work of separation is the guest's energy on the faces less that in its lowest form at the interface (Rice and Wang's measure), so a positive one strengthens it and a negative one embrittles it. This is ideal brittle parting, with no plasticity, and it matters only as far as the guest gathers there. r²SCAN relaxed 3 of the potential's forms on the faces. The two materials stay joined at the cell's second interface.", "lab_check": "This sort missed its lab check, of the sign of a guest's effect on adhesion. With the guest in the lowest form that counted on either face, r²SCAN (in some cases r²SCAN+rVV10) had the right sign in 12 of 13 cases where it lowers a measured adhesion, and in 6 of 11 where it raises one (3 of 11 before we found values on oxides' faces unsound, and stopped counting them). With the guest kept on the wire's face those were 9 of 13 and 9 of 11. Most of the measurements are loose, and a bare face can be far more reactive than a real one.", "doubts": ["Some of these results are doubtful; see the notes after them."], "with_the_guest_on_the_face_of_the_wire": {"form": "in place of Ru, in the outermost plane of the face of Ru", "r²SCAN": {"site_without_the_guest": {"neighbours": "9 Ru at a mean 2.66 Å"}, "guest_to_neighbours_A": {"Ru": [2.65, 2.65, 2.65, 2.77, 2.77, 2.77, 2.77, 2.77, 2.77]}, "largest_move_of_the_host_A": 0.07, "guest_Bader_charge_e": 1.17, "guest_Hirshfeld_moment_muB": 0.0, "change_in_work_function_eV": -0.06, "segregation_energy_eV": -0.58}, "PBEsol": {"guest_Hirshfeld_moment_muB": 0.0}, "RPBE": {"guest_Hirshfeld_moment_muB": 0.0}, "change_in_work_of_separation_eV_per_guest": {"r²SCAN": -0.39, "PBEsol": -0.41, "RPBE": -0.28}, "at_this_coverage": {"r²SCAN": {"J_m2": -0.06, "percent_of_the_clean_work": -1.2}}, "agreement": "The methods agree on the sign. In r²SCAN, PBEsol and RPBE it lowers the work of separation of the interface. They span 0.13 eV, or 32% of the largest."}, "with_the_guest_on_the_face_of_the_other_material": {"form": "added, 2.0 Å beyond the outermost plane of the face of TiN", "r²SCAN": {"guest_to_neighbours_A": {"Ti": [2.65, 2.65, 2.65], "N": [3.64, 3.64, 3.65]}, "largest_move_of_the_host_A": 0.07, "guest_Bader_charge_e": -0.59, "guest_Hirshfeld_moment_muB": 2.28, "change_in_work_function_eV": -0.64, "segregation_energy_eV": 1.9}, "PBEsol": {"guest_Hirshfeld_moment_muB": 1.84}, "RPBE": {"guest_Hirshfeld_moment_muB": 2.05}, "change_in_work_of_separation_eV_per_guest": {"r²SCAN": 2.09, "PBEsol": 2.49, "RPBE": 2.15}, "at_this_coverage": {"r²SCAN": {"J_m2": 0.33, "percent_of_the_clean_work": 6.4}}, "agreement": "The methods agree on the sign. In r²SCAN, PBEsol and RPBE it raises the work of this parting, which isn't the easiest. They span 0.40 eV, or 16% of the largest."}, "notes_on_the_results": {"doubts": ["In r²SCAN, PBEsol and RPBE, on the faces, the cell without the guest is magnetic, and the guest can change its moments.", "The clean Ru parts more easily within itself, so this isn't where the joint would break, and its own atoms may also gain by staying on the other face."]}}, "structure": {"about": "The lowest form at the interface, relaxed in r²SCAN, in Å, from the guest outwards. The interface is normal to z.", "cell": [[10.817, 0.0, 0.0], [-5.409, 9.368, 0.0], [5.409, -3.123, 22.366]], "atoms": "Nb 0.00 0.00 0.00; Ru 1.26 0.83 2.13; Ru 0.03 -1.56 -2.20; Ru 0.01 -1.63 2.15; Ru -1.34 0.81 -2.20; Ru -2.70 0.01 -0.05; Ru -1.34 -2.37 -0.07; Ru 1.40 -2.34 -0.04; Ru 2.72 0.03 -0.07; Ru -1.43 0.88 2.15; Ru 1.38 0.80 -2.21; Ru 1.36 2.38 -0.12; Ru -1.34 2.40 -0.07; Ru -2.67 -1.56 2.08; Ru 2.69 -1.50 2.10; Ru -2.66 -1.53 -2.18; Ru -0.01 3.21 1.99; Ru 2.72 -1.53 -2.18; Ru 0.01 3.15 -2.20; Ti -0.64 -0.20 4.28; Ru 0.02 0.02 -4.33; Ru 2.68 3.10 1.97; Ru -4.05 0.81 2.06; Ru 4.05 0.82 2.09; Ru -4.02 -2.31 -0.09; Ru 1.42 -3.89 2.10; Ru -1.30 -3.88 -2.19; Ru -2.68 3.18 2.07; Ru -4.03 0.81 -2.18; Ru 1.39 -3.87 -2.18; Ru 0.05 -4.66 -0.07; Ru -4.02 2.37 -0.06; Ru 4.07 -2.29 -0.07; Ru -2.68 3.16 -2.19; Ru -1.30 -4.00 2.07; Ru 4.08 0.80 -2.19; Ru 2.73 3.14 -2.21; Ti 2.28 0.55 4.30; Ti 0.17 2.62 4.32; Ti 1.40 -2.32 4.32; Ru -1.32 -2.31 -4.37; Ru -2.68 0.03 -4.37; Ru 1.37 2.36 -4.34; Ru 1.39 -2.32 -4.37; Ru -1.34 2.38 -4.36; Ru 2.74 0.01 -4.37; Ru 2.75 -4.64 -0.07; Ru -5.39 0.04 -0.06; Ti -1.52 -2.99 4.30; Ti -2.77 1.97 4.33; N 1.02 -0.64 5.48; Ti -3.61 -0.85 4.33; N -1.10 1.50 5.49; N -1.94 -1.33 5.49; Ru 4.16 -3.79 2.07; Ru 4.08 -3.86 -2.19; Ru 5.44 -1.53 -2.18; Ru 5.50 -1.50 2.07; N 1.86 2.25 5.44; Ti 4.27 -1.60 4.29; Ru -4.01 -2.30 -4.34; Ru -4.03 2.36 -4.36; Ti 3.15 3.52 4.31; Ru 0.03 4.72 -4.33; Ru 4.09 -2.31 -4.35; N 0.13 -3.50 5.47; Ru -5.40 3.08 2.07; Ru -5.38 3.15 -2.18; Ru 1.37 0.80 -6.45; Ru -1.32 0.83 -6.47; Ru 0.04 -1.52 -6.48; Ti 0.59 -5.16 4.29; N 3.92 0.08 5.49; Ti 0.58 1.04 6.68; N -4.01 0.81 5.51; Ti 5.17 1.29 4.33; N 3.05 -2.82 5.47; Ru -5.37 0.02 -4.36; Ti -0.27 -1.82 6.68; Ru -2.68 4.71 -4.36; Ti -2.34 0.33 6.69; Ti 3.44 -4.51 4.29; Ru 5.44 -4.63 -0.12; Ru -6.75 2.36 -0.09; Ru -2.65 -1.52 -6.47; Ru 0.02 3.17 -6.41; Ru 2.75 -1.54 -6.48; Ti 2.67 -1.13 6.68; N -3.20 3.66 5.49; Ti -1.52 3.20 6.67; Ru -4.02 0.81 -6.50; Ru -2.69 3.16 -6.47; Ti 3.48 1.77 6.67; N -0.68 -0.15 7.93; Ti 1.80 -4.01 6.68; Ru 6.85 -3.89 1.96; Ru 6.80 -3.87 -2.21; Ti -1.10 -4.71 6.67; N 2.24 0.56 7.92; Ru -6.72 2.35 -4.35; N 5.96 -2.07 5.48; Ru -5.37 4.70 -4.36; N 0.15 2.73 7.90; N 1.40 -2.32 7.92; Ti -4.44 2.48 6.68; Ti 6.29 -3.73 4.31; Ru -5.34 -1.54 -6.47; Ru -1.31 5.50 -6.45; N -1.52 -3.03 7.91; Ru 0.03 0.05 -8.61; N -2.77 2.01 7.94; N -6.07 2.97 5.48; Ti 5.57 -0.41 6.68; N -3.59 -0.88 7.94; Ti 4.72 -3.29 6.67; Ru 1.33 2.38 -8.50; Ru -5.39 3.13 -6.47; N 5.12 -5.00 5.44; Ru -1.25 -2.36 -8.60; Ru 2.68 -0.01 -8.60; Ru 1.39 -2.32 -8.60; Ru -2.64 0.07 -8.63; Ru -1.34 2.48 -8.60; N 3.06 3.45 7.90; N 4.31 -1.61 7.93; Ti 0.99 -0.63 9.16; Ru -8.07 4.69 -0.12; Ru -6.72 0.78 -6.47; Ti -1.10 1.53 9.17; Ru -4.03 5.48 -6.48; Ti -1.93 -1.35 9.16; N 0.55 -5.20 7.93; N 5.14 1.28 7.94; Ti 1.82 2.25 9.15; N 3.47 -4.49 7.91; Ru -3.91 -2.35 -8.60; Ru 0.08 4.76 -8.50; Ti 0.13 -3.51 9.16; Ru -4.06 2.36 -8.63; Ru 4.12 -2.33 -8.61; Ti 3.89 0.07 9.16; Ti 3.06 -2.82 9.16; Ti -4.02 0.80 9.20; Ru -5.34 -0.01 -8.63; Ru -2.66 4.78 -8.60; Ru -8.07 4.71 -4.33; N 0.58 1.07 10.35; Ti 7.63 -2.56 6.67; N -0.26 -1.81 10.37; N 8.03 -4.20 5.44; N -2.33 0.37 10.40; Ti 4.72 2.97 9.17; N 2.66 -1.14 10.37; Ru -8.08 3.12 -6.42; Ru -6.72 5.48 -6.45; N 6.38 -3.76 7.90; Ti 1.00 -0.66 -10.86; N -1.52 3.23 10.36; Ti 6.81 -5.44 6.64; Ti -1.10 1.48 -10.82; Ti 2.21 -5.68 9.16; N 3.45 1.75 10.36; Ti -1.96 -1.32 -10.81; Ti 5.97 -2.08 9.17; Ru -5.39 4.69 -8.61; Ru -6.80 2.29 -8.60; Ti 1.91 2.21 -10.84; N 1.78 -4.00 10.37; Ti -4.02 0.81 -10.83; N -4.48 2.48 10.40; Ti 5.14 -4.97 9.15; Ti 3.02 -2.80 -10.86; Ti -0.35 4.34 -10.84; N 5.58 -0.43 10.40; N 4.73 -3.31 10.35; Ti -3.21 3.65 -10.81; Ti -4.89 -2.06 -10.82; Ru -8.05 4.64 -8.50; Ru -9.40 5.50 -6.41; Ti -6.06 3.00 -10.82; Ti -6.88 0.09 -10.81; Ti 8.04 -4.23 9.15; N 7.65 -2.57 10.36; Ti -5.25 5.88 -10.86; N 6.80 -5.44 10.32; Ti -8.20 5.23 -10.84; N 9.68 -4.71 10.35"}, "run_times": ["relaxations with the learned potential PET-MAD, which propose the guest's sites, 3 runs (96 to 187 atoms): 119 to 224 s each on 16 vCPUs (AMD EPYC).", "r²SCAN relaxation, 5 runs (96 to 187 atoms): 80 to 1,647 s each on 8 vCPUs (AMD EPYC, Intel Xeon).", "r²SCAN single point, with a search for lower electronic states, in the DFT code, 2 runs (96 atoms): 664 to 738 s each on 8 vCPUs (AMD EPYC).", "PBEsol stresses of the perfect crystal, for its lattice, in the DFT code (2 atoms): 13 s on 16 vCPUs (AMD EPYC).", "PBEsol single point, with a search for lower electronic states, in the DFT code, 2 runs (96 atoms): 578 to 1,035 s each on 8 vCPUs (AMD EPYC, Intel Xeon).", "RPBE stresses of the perfect crystal, for its lattice, in the DFT code (2 atoms): 13 s on 16 vCPUs (AMD EPYC).", "RPBE single point, with a search for lower electronic states, in the DFT code, 2 runs (96 atoms): 388 to 588 s each on 8 vCPUs (AMD EPYC).", "r²SCAN relaxation, 8 runs (187 atoms): 214 to 537 s each on 16 vCPUs (AMD EPYC, Intel Xeon).", "r²SCAN single point, with a search for lower electronic states, in the DFT code, 2 runs (187 atoms): 74 to 123 s each on one H200.", "r²SCAN single point, with a search for lower electronic states, in the DFT code, 6 runs (187 atoms): 1,389 to 3,604 s each on 16 vCPUs (AMD EPYC, Intel Xeon, Intel Xeon 6975P-C).", "r²SCAN single point, with a search for lower electronic states, in the DFT code, in which at least one calculation stopped for want of memory: 103 s on 16 vCPUs (AMD EPYC).", "r²SCAN single point, with a search for lower electronic states, in the DFT code, 5 runs (187 to 188 atoms): 79 to 236 s each on one H100.", "PBEsol single point, with a search for lower electronic states, in the DFT code, 5 runs (187 to 188 atoms): 48 to 126 s each on one H100.", "PBEsol single point, with a search for lower electronic states, in the DFT code (187 atoms): 73 s on one H200.", "RPBE single point, with a search for lower electronic states, in the DFT code, 6 runs (187 to 188 atoms): 42 to 188 s each on one H100.", "r²SCAN relaxation (187 atoms): 51 s on one H200.", "r²SCAN relaxation, in which at least one calculation stopped for want of memory, 3 runs: 592 to 795 s each on 16 vCPUs (AMD EPYC 9755, Intel Xeon 6975P-C).", "r²SCAN relaxation, 5 runs (187 to 188 atoms): 41 to 61 s each on one H100."]}